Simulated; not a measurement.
{"formula": "RbOsO3", "space_group": "P6_3/mmc", "property": "Bader charges", "method": {"name": "r²SCAN, with Bader's analysis of the density", "program": "our DFT code", "known_error": "In our tests on over 100 crystals, our DFT code's and VASP's mean charges of an element differed by 0.01 e in the median, and by about 0.3 e at most, in perchlorates, where our DFT code's match a calculation with all the electrons."}, "notes": ["A Bader charge is not an oxidation state: in a salt it's usually smaller, and in an alloy it also counts how the atoms share the space.", "Our own script averages the atoms' charges, and gives any maximum of the density on a bond between two like atoms of a non-metal or metalloid to those atoms.", "The values leave out spin–orbit coupling.", "The remaining notes are on the crystal's structure and ground state.", "With spin–orbit coupling a gap in r²SCAN is usually too narrow, so it needn't be nearer the real one than the gap without.", "The magnetic orders were compared without spin–orbit coupling, which is strong on Os, and can change which is lowest.", "r²SCAN can choose the wrong magnetic order, or give one to a crystal that really has none."], "caution": "The crystal's structure or ground state is in some doubt; see the notes after the results.", "values": {"mean_charges_e": {"Rb": 0.9, "Os": 2.16, "O": -1.02}, "mean_basin_volumes_Å3": {"Rb": 26.1, "Os": 11.2, "O": 15.4}}, "structure": {"cell": {"a": 6.118, "c": 5.154}, "sites": [["Rb", "2c", "1/3", "2/3", 0.25], ["Os", "2a", 0, 0, 0], ["O", "6h", 0.8596, 0.7192, 0.25]], "relaxed_in": "r²SCAN", "starting_structure": "a calculated one from the Alexandria database"}, "ground_state": {"method": "r²SCAN", "program": "our DFT code", "energy_above_hull_meV_per_atom": 28, "magnetic_order": "antiferromagnetic"}, "notes_on_the_results": {"notes": ["The remaining notes are on the crystal's structure and ground state.", "Without a U, the gap in r²SCAN of a compound with moments on an open d shell can be several times too narrow."]}, "run_times": {"this_property": ["Our DFT code, r²SCAN single point with Bader charges (20 atoms, 120 k-points, spin-polarised): 38 s on 16 vCPUs (Intel Xeon)."]}}